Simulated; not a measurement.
{"material": "amorphous SiO₂/largely crystalline HfO₂ with an oxide layer of 50% Sc and 50% Sr", "family": "dipole layers between amorphous silica and largely crystalline hafnia", "design": {"dopant": "Sr", "codopant": "Sc", "share": 50}, "added_cations_1e14_per_cm2": {"Sc": 3.63, "Sr": 3.63}, "method": "Learned potentials made this structure. NEP89 quenched the two films, and PET-MAD relaxed them, and then, with every mass set to 25 u, melted the middle of the stack at 5000 K, held it at 3200 K for 4.5 ps, cooled it to 1400 K in 9 ps and then to 100 K, and relaxed it. r²SCAN at 500 eV (PAW, Γ point, dipole correction) then relaxed it for up to 12 steps, towards 0.12 eV/Å. Atoms tagged 0 stayed where the potentials put them, and those tagged 2 moved as one body. The undoped stacks' and crystalline oxides' values were calculated beforehand in the DFT code, with the same PAW files. A threshold shift is the vacuum step of a blank, which is the same stack with a layer of HfO₂, less this stack's.", "check_against_measurements": "This method missed its check: for six elements, differences between mean shifts were 0.32 V off, where 0.25 was allowed and predicting no change gives 0.44. That supports a large change's direction, and not its size. The other quantities are unchecked. Measured with Sc alone, in other stacks: −0.05 V for a whole film of its oxide, with fixed charge taken out (Adachi et al., ECS Transactions 11(4), 157, 2007). Measured with Sr alone, in other stacks: the most negative of five caps of unknown dose (Kirsch et al., Applied Physics Letters, 2008), whose shifts were 0.25 to 0.6 V in size (Sivasubramani et al., VLSI Symposium 2007).", "limits": "There is no silicon channel, gate metal or fixed charge, and the layer was put at the interface by hand. The potentials have no explicit long-range electrostatics. PET-MAD's energies favour large dipoles more than r²SCAN's do, so it probably exaggerates differences between layers. The slab's free faces can set its gap. The melt's height is fixed by an assumed volume for each oxide, which the added thickness mostly repeats.", "note": "This is one small glass. Its step scatters from glass to glass by 0.6 to 1.2 V, depending on the layer, so only the mean of many is a prediction. A state's shares are as the DFT code divides it among the atoms, and another division would give other shares.", "zero_of_the_shifts": "The blank only adds HfO₂ to HfO₂, which should shift nothing, yet its vacuum step lies 0.26 ± 0.05 V from that of the stack with no layer, for an unknown cause. So the zero of these shifts is unsure by about that much, and those from the blank were mostly more negative than the measured ones.", "threshold_shift_of_all_cells_V": {"mean": -0.715, "standard_error": 0.079, "cells": 128, "mean_from_the_stack_with_no_layer": -0.45}, "r2SCAN": {"vacuum_step_hafnia_less_silica_eV": -1.411, "slab_gap_eV": 4.222, "highest_filled_state_shares": {"Si": 0.04, "O": 0.94, "Hf": 0.0, "Sr": 0.01, "Sc": 0.0}, "lowest_empty_state_shares": {"Si": 0.0, "O": 0.4, "Hf": 0.6, "Sr": 0.0, "Sc": 0.0}, "threshold_shift_V": -0.372, "largest_force_left_eV_per_angstrom": 0.088, "dopants": {"Sc": {"effective_coordination_number": 4.77, "oxygen_bond_angstrom": 2.062, "share_of_its_oxygens_on_Si": 0.47, "share_of_its_oxygens_on_Hf": 0.67}, "Sr": {"effective_coordination_number": 5.56, "oxygen_bond_angstrom": 2.555, "share_of_its_oxygens_on_Si": 0.68, "share_of_its_oxygens_on_Hf": 0.42}}, "Si_O_Si_bridges": 37, "oxygens_on_one_Si": 22, "O_O_bonds": 0}, "structure_from_the_learned_potentials": {"cell_angstrom": [10.5, 10.5, 29.0], "elements": "Si Si Si O O Si O Si O O O O O Si O Si O Si O O O Si O O Si O O O O O Si Si Si O Si Si O Si O O O O Si O Si O O O O O Si Si O O O Si Si O O O Si O O Si O O O O O O O O O O Hf O Hf Hf Hf O O Hf O O O O O O Hf Hf O Hf Hf O O Hf Hf O O Hf Hf Hf O O O Hf O Hf O Hf Hf O O O O O Hf O O Hf O O O O O O O O O O Hf O O O O O Hf O O Hf O O O Hf O Sr O Sc O O Sr Sr O O O Sc Sc Sr O Sc O O", "tags": "011111111000010101011101111100100011001111100111110000000001000010010111211122221121122112212122121221212111221211121122111121211211222121222221111111111111111111", "positions_angstrom": [[6.223, 4.49, 6.561], [6.25, 4.332, 9.644], [8.438, 2.483, 10.576], [4.689, 4.275, 10.026], [0.065, 0.559, 13.722], [1.266, 5.586, 10.844], [1.058, 4.893, 9.367], [0.462, 9.569, 13.221], [1.877, 9.017, 13.724], [4.187, 0.811, 5.91], [7.568, 8.087, 6.012], [6.368, 3.982, 8.089], [7.666, 4.291, 5.813], [2.395, 3.175, 17.991], [9.73, 7.758, 7.493], [5.414, 0.501, 11.6], [4.166, 2.169, 8.105], [6.821, 1.821, 16.303], [9.373, 4.705, 7.748], [8.889, 1.945, 11.989], [5.127, 7.488, 10.688], [4.173, 8.238, 11.743], [4.89, 8.663, 6.366], [0.536, 9.65, 11.516], [5.475, 8.532, 16.466], [7.719, 7.976, 10.92], [4.843, 9.649, 12.258], [6.84, 0.096, 10.864], [3.679, 10.112, 8.204], [10.27, 10.38, 7.221], [7.47, 0.134, 9.317], [9.988, 9.17, 8.235], [6.169, 7.696, 6.821], [6.127, 0.39, 8.386], [6.606, 7.359, 10.002], [3.948, 4.493, 11.437], [9.416, 6.224, 5.464], [9.2, 7.764, 5.959], [9.66, 3.438, 10.087], [3.262, 3.196, 12.129], [4.919, 7.137, 15.836], [0.689, 7.137, 10.715], [1.293, 8.646, 10.458], [8.571, 9.499, 8.912], [10.389, 3.931, 8.76], [2.597, 6.392, 17.891], [8.372, 1.462, 9.318], [7.033, 3.283, 10.593], [2.849, 8.616, 10.868], [6.983, 8.878, 15.963], [9.216, 4.729, 6.117], [3.746, 9.859, 6.584], [6.428, 7.874, 8.445], [5.076, 3.48, 5.956], [2.205, 9.547, 6.044], [0.645, 10.102, 5.888], [0.906, 2.618, 6.218], [0.977, 9.071, 8.855], [0.717, 1.18, 5.416], [6.949, 5.749, 9.961], [3.995, 2.358, 6.484], [5.842, 6.102, 6.523], [2.51, 2.918, 6.092], [4.596, 0.791, 8.867], [4.396, 0.988, 10.439], [0.59, 2.769, 7.838], [10.373, 3.712, 5.542], [2.858, 5.66, 11.168], [10.183, 8.895, 5.193], [7.893, 5.833, 20.076], [5.691, 1.564, 12.77], [0.447, 4.851, 11.986], [9.734, 4.594, 21.985], [8.039, 0.759, 20.114], [4.589, 2.982, 13.815], [4.264, 9.48, 15.86], [0.985, 0.459, 22.278], [6.234, 8.367, 23.375], [2.73, 3.121, 23.377], [6.234, 9.841, 21.986], [6.626, 0.932, 17.733], [9.909, 1.627, 19.629], [6.233, 1.869, 21.792], [9.708, 0.354, 18.022], [9.414, 8.755, 16.672], [4.482, 1.824, 23.75], [0.983, 1.829, 23.75], [4.583, 0.68, 20.151], [7.964, 9.672, 17.681], [9.733, 3.123, 23.378], [2.735, 9.844, 21.992], [9.7, 6.863, 19.605], [6.23, 3.12, 23.377], [1.368, 7.918, 16.22], [0.984, 7.077, 23.751], [9.736, 8.372, 23.379], [3.409, 0.806, 15.924], [2.734, 1.871, 21.792], [1.494, 2.47, 19.165], [4.483, 0.457, 22.277], [4.481, 5.706, 22.271], [1.027, 5.835, 16.451], [6.236, 7.118, 21.788], [4.411, 6.636, 20.017], [7.979, 1.824, 23.749], [0.748, 9.33, 17.417], [3.286, 1.7, 17.724], [2.705, 0.708, 19.504], [7.984, 7.074, 23.744], [0.983, 5.71, 22.275], [6.269, 7.103, 19.454], [0.979, 4.271, 23.804], [2.969, 2.021, 14.471], [5.694, 8.618, 18.086], [1.38, 3.745, 16.856], [4.482, 4.265, 23.798], [7.865, 4.486, 18.182], [1.002, 6.0, 20.182], [9.739, 1.873, 21.794], [2.734, 8.37, 23.377], [5.006, 4.461, 15.157], [1.52, 0.348, 16.358], [2.66, 9.398, 18.688], [6.564, 3.476, 19.328], [7.982, 4.267, 23.8], [8.084, 8.307, 19.151], [9.736, 9.844, 21.991], [0.521, 8.241, 19.101], [7.378, 3.317, 16.596], [6.232, 4.591, 21.985], [2.488, 7.325, 19.571], [10.059, 6.005, 15.166], [4.485, 7.072, 23.744], [2.732, 7.121, 21.79], [9.744, 7.123, 21.791], [3.673, 4.074, 18.234], [7.982, 5.706, 22.273], [5.363, 1.763, 15.547], [2.73, 4.593, 21.989], [7.983, 0.456, 22.278], [4.486, 9.514, 23.802], [7.982, 9.516, 23.803], [0.986, 9.519, 23.807], [6.304, 1.656, 19.672], [5.108, 4.738, 12.576], [0.861, 2.4, 12.176], [0.896, 0.325, 20.24], [2.93, 7.803, 14.867], [9.659, 8.585, 13.563], [7.394, 6.632, 14.013], [8.061, 0.122, 13.278], [8.973, 6.401, 12.097], [6.252, 5.851, 17.906], [9.57, 5.803, 17.92], [7.988, 0.985, 15.573], [5.538, 6.111, 14.031], [4.285, 5.392, 16.895], [10.192, 1.947, 15.982], [2.639, 5.837, 15.306], [8.828, 7.514, 15.108], [4.106, 7.398, 13.14], [9.295, 3.131, 18.616]]}, "structure_after_r2SCAN": {"cell_angstrom": [10.5, 10.5, 29.0], "elements": "Si Si Si O O Si O Si O O O O O Si O Si O Si O O O Si O O Si O O O O O Si Si Si O Si Si O Si O O O O Si O Si O O O O O Si Si O O O Si Si O O O Si O O Si O O O O O O O O O O Hf O Hf Hf Hf O O Hf O O O O O O Hf Hf O Hf Hf O O Hf Hf O O Hf Hf Hf O O O Hf O Hf O Hf Hf O O O O O Hf O O Hf O O O O O O O O O O Hf O O O O O Hf O O Hf O O O Hf O Sr O Sc O O Sr Sr O O O Sc Sc Sr O Sc O O", "tags": "011111111000010101011101111100100011001111100111110000000001000010010111211122221121122112212122121221212111221211121122111121211211222121222221111111111111111111", "positions_angstrom": [[6.223, 4.49, 6.561], [6.241, 4.328, 9.638], [8.424, 2.466, 10.553], [4.675, 4.278, 9.972], [-0.116, 0.433, 13.697], [1.261, 5.575, 10.816], [1.061, 4.887, 9.339], [0.461, 9.503, 13.248], [1.947, 9.277, 13.925], [4.187, 0.811, 5.91], [7.568, 8.087, 6.012], [6.368, 3.982, 8.089], [7.666, 4.291, 5.813], [2.047, 2.63, 17.609], [9.73, 7.758, 7.493], [5.375, 0.451, 11.566], [4.166, 2.169, 8.105], [6.4, 1.284, 15.939], [9.373, 4.705, 7.748], [8.856, 1.861, 11.938], [5.141, 7.45, 10.685], [4.17, 8.182, 11.732], [4.89, 8.663, 6.366], [0.599, 9.584, 11.565], [5.086, 8.188, 16.404], [7.73, 7.962, 10.944], [4.857, 9.585, 12.253], [6.794, 0.06, 10.802], [3.679, 10.112, 8.204], [10.27, 10.38, 7.221], [7.467, 0.139, 9.282], [9.988, 9.17, 8.235], [6.169, 7.696, 6.821], [6.127, 0.39, 8.386], [6.615, 7.36, 10.0], [3.881, 4.421, 11.364], [9.416, 6.224, 5.464], [9.2, 7.764, 5.959], [9.608, 3.477, 10.076], [3.139, 3.112, 11.948], [4.516, 6.785, 15.776], [0.682, 7.115, 10.67], [1.302, 8.61, 10.444], [8.571, 9.499, 8.912], [10.389, 3.931, 8.76], [2.226, 5.91, 17.516], [8.355, 1.473, 9.275], [7.024, 3.283, 10.591], [2.858, 8.578, 10.856], [6.573, 8.51, 15.885], [9.216, 4.729, 6.117], [3.746, 9.859, 6.584], [6.428, 7.874, 8.445], [5.076, 3.48, 5.956], [2.205, 9.547, 6.044], [0.645, 10.102, 5.888], [0.906, 2.618, 6.218], [0.977, 9.071, 8.855], [0.717, 1.18, 5.416], [6.958, 5.743, 9.962], [3.995, 2.358, 6.484], [5.842, 6.102, 6.523], [2.51, 2.918, 6.092], [4.596, 0.791, 8.867], [4.34, 0.922, 10.427], [0.59, 2.769, 7.838], [10.373, 3.712, 5.542], [2.85, 5.646, 11.126], [10.183, 8.895, 5.193], [7.529, 5.209, 19.77], [5.618, 1.561, 12.672], [0.442, 4.84, 11.95], [9.337, 3.97, 21.635], [7.619, 0.144, 19.739], [4.331, 2.762, 13.717], [3.877, 9.12, 15.834], [0.588, -0.165, 21.928], [5.837, 7.744, 23.025], [2.333, 2.497, 23.028], [5.837, 9.218, 21.636], [6.264, 0.422, 17.393], [9.535, 1.082, 19.314], [5.836, 1.245, 21.443], [9.288, -0.181, 17.742], [8.988, 8.124, 16.631], [4.085, 1.201, 23.4], [0.587, 1.206, 23.4], [4.164, 0.126, 19.792], [7.558, 9.133, 17.606], [9.336, 2.499, 23.028], [2.338, 9.22, 21.642], [9.319, 6.264, 19.257], [5.834, 2.496, 23.027], [0.923, 7.477, 15.87], [0.587, 6.454, 23.401], [9.34, 7.748, 23.029], [2.816, 0.291, 15.387], [2.337, 1.248, 21.442], [1.087, 1.924, 18.745], [4.086, -0.166, 21.927], [4.084, 5.082, 21.921], [0.799, 5.327, 16.01], [5.84, 6.494, 21.438], [4.02, 6.038, 19.644], [7.582, 1.201, 23.399], [0.338, 8.818, 17.203], [2.923, 1.192, 17.284], [2.333, 0.168, 19.045], [7.588, 6.451, 23.394], [0.586, 5.087, 21.925], [5.922, 6.555, 19.241], [0.583, 3.648, 23.454], [2.606, 1.811, 14.147], [5.338, 8.176, 18.025], [1.088, 3.273, 16.455], [4.085, 3.642, 23.449], [7.481, 3.931, 17.866], [0.618, 5.383, 19.825], [9.343, 1.25, 21.444], [2.337, 7.746, 23.027], [4.771, 4.183, 15.08], [1.045, -0.065, 16.271], [2.267, 8.801, 18.374], [6.162, 2.921, 19.014], [7.585, 3.643, 23.45], [7.71, 7.723, 19.038], [9.339, 9.22, 21.641], [0.153, 7.671, 18.863], [7.005, 2.772, 16.288], [5.836, 3.968, 21.635], [2.083, 6.751, 19.256], [9.789, 5.464, 14.766], [4.088, 6.449, 23.394], [2.335, 6.497, 21.441], [9.347, 6.5, 21.442], [3.276, 3.55, 18.0], [7.585, 5.082, 21.923], [4.904, 1.324, 15.267], [2.333, 3.97, 21.639], [7.586, -0.168, 21.928], [4.089, 8.891, 23.452], [7.585, 8.892, 23.453], [0.589, 8.896, 23.458], [5.887, 1.104, 19.314], [4.998, 4.596, 12.54], [0.79, 2.42, 12.36], [0.537, -0.213, 19.868], [2.696, 7.468, 14.759], [9.802, 8.362, 13.537], [7.237, 6.434, 13.855], [8.066, -0.274, 12.932], [8.801, 6.04, 11.925], [5.934, 5.365, 17.636], [9.125, 5.254, 17.563], [7.564, 0.54, 15.129], [5.384, 5.904, 14.007], [4.046, 4.946, 16.832], [9.658, 1.577, 15.846], [2.328, 5.494, 14.841], [8.791, 7.124, 14.898], [4.001, 7.318, 13.101], [8.921, 2.581, 18.291]]}, "run_times": ["melt and quench of 2 cells with the learned potential PET-MAD, 64 runs (162 atoms): 1,805 to 4,701 s each on 4 vCPUs (AMD EPYC, Intel Xeon).", "r²SCAN relaxation, 128 runs (162 atoms): 118 to 1,779 s each on 16 vCPUs (AMD EPYC, Intel Xeon).", "HSE06 single point, 4 runs (162 atoms): 430 to 992 s each on 16 vCPUs (AMD EPYC, Intel Xeon)."]}